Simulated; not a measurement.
{"formula": "Ir4AgB3", "space_group": "Pmmm", "property": "relaxed structure and formation energy", "method": {"name": "r²SCAN", "program": "our DFT code", "known_error": "On alloys and other crystals with few anions or none in our tests, it missed measured formation enthalpies by 0.05 eV per atom and volumes by 1.5% on average. Its competing phases and elements may have used any of our builds. Put on one zero, their energies agreed within 0.13 meV per atom in nine of ten, but about one magnetic run in fifty ended in another state."}, "notes": ["A learned potential took the relaxation's first steps, and DFT finished it. No distortion of lower symmetry was looked for, except any that an order of spins or orbitals brings, so the crystal may be unstable against one.", "The values with spin–orbit coupling rest on a further run, with no atom moved. All the others leave it out. In our tests on six compounds, our DFT code and VASP differed by 0.01 eV per atom on average in the coupling's effect on the formation energy.", "The hull is built from a list of measured and predicted phases of these elements, in the same method. Most of those were relaxed by a learned potential and then loosely by DFT, which in a few left the potential's cell as it was.", "In our tests the cohesive energies of 22 transition metals missed by 0.4 eV per atom on average, and a compound carries its elements' errors in proportion.", "The states at the Fermi level are averaged over about 0.1 eV.", "A label such as Ir1 counts that element's sites, in the structure's order.", "The formation energy is relative to fcc Ir, fcc Ag and α-rhombohedral B.", "Our list of phases has no other structure of this formula, so none was compared."], "structure": {"cell": {"a": 2.805, "b": 2.831, "c": 24.072}, "sites": [["Ir", "2q", 0, 0, 0.3049], ["Ir", "2r", 0, 0.5, 0.4096], ["Ir", "2s", 0.5, 0, 0.1983], ["Ir", "2t", 0.5, 0.5, 0.091], ["Ag", "1a", 0, 0, 0], ["Ag", "1d", 0.5, 0, 0.5], ["B", "2q", 0, 0, 0.1251], ["B", "2r", 0, 0.5, 0.2399], ["B", "2s", 0.5, 0, 0.3732]], "relaxed_in": "r²SCAN", "before_relaxation": {"source": "a calculated one, made by putting other elements into a structure from the Materials Project or the Crystallography Open Database and relaxing it with the learned potential PET-OMat", "space_group": "Pmmm", "cell": {"a": 2.826, "b": 2.855, "c": 24.105}, "sites": [["Ir", "2q", 0, 0, 0.3055], ["Ir", "2r", 0, 0.5, 0.4105], ["Ir", "2s", 0.5, 0, 0.1981], ["Ir", "2t", 0.5, 0.5, 0.0908], ["Ag", "1a", 0, 0, 0], ["Ag", "1d", 0.5, 0, 0.5], ["B", "2q", 0, 0, 0.1253], ["B", "2r", 0, 0.5, 0.2408], ["B", "2s", 0.5, 0, 0.3733]]}}, "values": {"formation_energy_eV_per_atom": -0.197, "energy_above_hull_meV_per_atom": 30, "cohesive_energy_eV_per_atom": 6.44, "band_gap_eV": 0.0, "states_at_fermi_level_per_eV_per_atom": 0.33, "unenhanced_sommerfeld_coefficient_mJ_per_K2_per_mol_of_atoms": 0.77, "density_g_per_cm3": 15.79, "volume_Å3_per_atom": 11.95, "magnetic_order": "none", "formation_energy_with_spin_orbit_eV_per_atom": -0.178, "band_gap_with_spin_orbit_eV": 0.0, "states_at_fermi_level_with_spin_orbit_per_eV_per_atom": 0.35, "dimensions_of_bonding": 3, "is_polar": false, "nearest_neighbours_Å": {"Ir–B": 2.11, "Ag–Ag": 2.81}, "neighbours": {"Ir1": "4 B (2 at 2.11 and 2 at 2.16 Å) and 8 Ir at 2.81 to 2.92 Å", "Ir2 and Ir4": "4 B at 2.16 to 2.18 Å, 6 Ir at 2.81 to 2.95 Å and 4 Ag at 2.95 to 2.96 Å", "Ir3": "6 B (4 at 2.23 and 2 at 2.25 Å) and 8 Ir at 2.81 to 2.95 Å [IrB₆ trigonal prism]", "Ag1 and Ag2": "4 Ag at 2.81 to 2.83 Å, 8 Ir at 2.95 to 2.96 Å and 2 B at 3.01 to 3.05 Å", "B1 and B3": "6 Ir at 2.16 to 2.25 Å and 1 Ag at 3.01 to 3.05 Å", "B2": "6 Ir (2 at 2.11 and 4 at 2.23 Å)"}, "lowest_mixture_of_other_formulas": [{"formula": "Ir4B3", "space_group": "Fmm2", "share_of_atoms": 0.875, "formation_energy_eV_per_atom": -0.26, "structure_is_from": "our own calculations"}, {"formula": "Ag", "share_of_atoms": 0.125}], "energy_above_that_mixture_meV_per_atom": 30}, "notes_on_the_results": {"notes": ["No lower state came from starting with parallel spins."]}, "run_times": {"relaxation_and_ground_state": ["The learned potential PET-MAD, first guess at the structure, which DFT may not use (16 atoms): 13 s on 4 vCPUs (AMD EPYC).", "Our DFT code, r²SCAN single point, 2 runs (16 atoms): 16 s (162 k-points, light settings) and 17 s (56 k-points, spin-polarised) on 4 vCPUs (AMD EPYC).", "Our DFT code, r²SCAN single point, 3 runs (16 atoms): from 11 s (162 k-points, spin-polarised, light settings) to 17 s (540 k-points) on 16 vCPUs (AMD EPYC), summing to 44 s.", "Our DFT code, r²SCAN relaxation (16 atoms, 200 k-points, 5 steps): 13 s on 16 vCPUs (AMD EPYC).", "Our DFT code, r²SCAN single point with band energies (16 atoms, 224 k-points, bands at 246 k-points): 21 s on 16 vCPUs (AMD EPYC).", "Our DFT code, r²SCAN single point with density of states (16 atoms, 100 k-points, 800-point k-mesh for the density of states): 16 s on 16 vCPUs (AMD EPYC).", "Our DFT code, r²SCAN+SOC single point with density of states (16 atoms, 100 k-points, 800-point k-mesh for the density of states): 49 s on 16 vCPUs (AMD EPYC).", "Together these used 41 vCPU-minutes."]}}